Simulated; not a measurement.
{"formula": "AcFeTeO6", "space_group": "P-31c", "property": "orbital make-up of the electronic states", "method": {"name": "r²SCAN+U (U = 2.5 eV on Fe), with Löwdin's projections of the states", "program": "our DFT code", "known_error": "In our tests on eleven compounds of Cr to Ni, VASP's U, which acts on other orbitals than our DFT code's, gave the d states 1 to 9 points more of the valence edge, in one made the lowest empty state another band's, and moved the d states' centre up by up to 0.4 eV and the anion's p down by up to 0.6 in the five where those were compared, while another choice of orbitals often changes a share by 10 to 60% of itself."}, "notes": ["Our DFT code projects the states on free atoms' orbitals, made orthogonal by Löwdin's method, and our own script averages over energy, so counts and shares are approximate.", "A shell's centre is the mean energy of the middle 80% of its filled states, over all its element's atoms, and its marks are the means around their 10% and 90% points. Its count includes its share of the bonds, so a formally empty shell has one too.", "What a shell has below the lowest energy that is counted, as in the 2s bands of N, O and F, is left out, so its count can be short.", "Energies are from the valence-band top, and states are counted down to −12 eV, or −17 for Te 5s. A shell may have gaps between its marks, so its centre is a mean and needn't be a level. Weight in a distant band can pull a mark far out, and the centre too.", "The U lowers the filled states of the shell that it acts on and raises the empty ones, so these figures depend on its size.", "The shares of the highest filled and the lowest empty state are means over any states that are degenerate with them. Those within 0.3 eV can differ, since a flatter band nearby can outweigh that state.", "The rest of the states lies in shells that aren't named, such as most elements' outer s, or in no orbital, as between the atoms. Most metals' empty p shells aren't projected on, so their neighbours' counts and shares take in part of that weight.", "The d shell of Ac is wide enough to take in part of the neighbours' states, so its weight in the filled states can be too high.", "The f shell of Ac is empty in the free atom, so its count is mixed in from other states, and its weight in the filled states depends much on the projection.", "These states are calculated without spin–orbit coupling, which would split Te 5p.", "The remaining notes are on the crystal's structure and ground state.", "In our tests on oxides, the gap in r²SCAN with a U missed measured ones by 0.5 eV on average, and was about as often too wide as too narrow.", "r²SCAN+U can choose the wrong magnetic order, or give one to a crystal that really has none."], "structure": {"cell": {"a": 5.25, "c": 10.739}, "sites": [["Fe", "2c", "1/3", "2/3", 0.25], ["Ac", "2b", 0, 0, 0], ["Te", "2d", "2/3", "1/3", 0.25], ["O", "12i", 0.0143, 0.3852, 0.6477]], "relaxed_in": "r²SCAN+U (U = 2.5 eV on Fe)", "starting_structure": "a guess, made by putting other elements into another crystal's structure, and relaxing or resizing it with learned potentials"}, "values": {"filled_shells": {"Fe 3d": {"electrons_per_atom": 5.6, "centre_eV": -5.54, "lower_mark_eV": -6.7, "upper_mark_eV": -1.7}, "Ac 6d": {"electrons_per_atom": 0.9, "centre_eV": -3.09, "lower_mark_eV": -5.8, "upper_mark_eV": -1.3}, "Ac 5f": {"electrons_per_atom": 0.4, "centre_eV": -2.46, "lower_mark_eV": -5.4, "upper_mark_eV": -0.9}, "Te 5s": {"electrons_per_atom": 0.7, "centre_eV": -9.22, "lower_mark_eV": -10.6, "upper_mark_eV": -8.7}, "Te 5p": {"electrons_per_atom": 1.2, "centre_eV": -5.3, "lower_mark_eV": -6.6, "upper_mark_eV": -4.1}, "O 2p": {"electrons_per_atom": 4.9, "centre_eV": -2.53, "lower_mark_eV": -5.5, "upper_mark_eV": -0.9}}, "shares_within_0.3_eV_of_the_valence_band_top_percent": {"O 2p": 79, "Fe 3d": 15, "Ac 6d": 1, "Ac 5f": 1, "the rest": 3}, "shares_within_0.3_eV_of_the_conduction_band_bottom_percent": {"Fe 3d": 85, "O 2p": 9, "Te 5s": 3, "Ac 6d": 1, "the rest": 1}, "shares_of_the_highest_filled_state_percent": {"O 2p": 82, "Fe 3d": 14, "Ac 6d": 1, "Ac 5f": 1, "the rest": 3}, "shares_of_the_lowest_empty_state_percent": {"Fe 3d": 74, "O 2p": 10, "Te 5s": 7, "the rest": 9}}, "ground_state": {"method": "r²SCAN+U", "program": "our DFT code", "energy_above_hull_meV_per_atom": 0, "magnetic_order": "antiferromagnetic"}, "run_times": {"this_property": ["Our DFT code, r²SCAN+U single point with density of states (36 atoms, 45 k-points, 396-point k-mesh for the density of states, spin-polarised): 5.7 min on 16 vCPUs (Intel Xeon)."]}}